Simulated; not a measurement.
{"formula": "KHC5O4S2", "space_group": "P2_1/c", "property": "spin–orbit splittings at the band edges", "method": {"name": "r²SCAN with spin–orbit coupling", "program": "dft", "known_error": "In our tests on 11 semiconductors with no atom heavier than tellurium, r²SCAN's split-off energies were typically 5% under the measured ones (in Carrier and Wei, arXiv:cond-mat/0403409), while its gaps are usually too narrow, and its spin splittings have had only one test against measurement (Sakano et al., arXiv:1205.3005)."}, "notes": ["The bands, and so the gap, were made self-consistent with spin–orbit coupling, with no atom moved.", "The crystal has an inversion, which with time reversal keeps every level twofold, so no band's spins are split."], "caution": "The crystal's structure or ground state is in some doubt; see the notes after the results.", "structure": {"cell": {"a": 8.818, "b": 3.887, "c": 23.551, "beta": 109.1}, "sites": [["K", "4e", 0.0813, 0.0367, 0.1837], ["H", "4e", 0.4665, 0.7478, 0.7952], ["C", "4e", 0.2657, 0.5459, 0.8183], ["C", "4e", 0.3432, 0.0278, 0.6468], ["C", "4e", 0.3906, 0.1012, 0.372], ["C", "4e", 0.4473, 0.6089, 0.1137], ["C", "4e", 0.4942, 0.0804, 0.9739], ["O", "4e", 0.1236, 0.0341, 0.3113], ["O", "4e", 0.1994, 0.5474, 0.1285], ["O", "4e", 0.3074, 0.7413, 0.7827], ["O", "4e", 0.4041, 0.2262, 0.6931], ["S", "4e", 0.3091, 0.2027, 0.9217], ["S", "4e", 0.3377, 0.6848, 0.5472]], "relaxed_in": "r²SCAN+rVV10", "starting_structure": "a measured one from the Crystallography Open Database"}, "values": {"r²SCAN_gap_without_the_coupling_eV": 0.99, "r²SCAN_gap_with_the_coupling_eV": 0.99, "valence_top_at": "Γ", "conduction_bottom_at": "Γ", "valence_spin_splitting_meV": 0, "valence_spin_splitting_coefficient_α_eV_Å": 0, "conduction_spin_splitting_meV": 0, "conduction_spin_splitting_coefficient_α_eV_Å": 0}, "ground_state": {"method": "r²SCAN+rVV10", "program": "dft", "energy_above_hull_meV_per_atom": 195, "magnetic_order": "none"}, "notes_on_the_results": {"notes": ["Without the coupling, neither edge is a threefold level that lies clear of the other bands, so no split-off energy is given.", "The remaining notes are on the crystal's structure and ground state.", "At its size, the gap in r²SCAN+rVV10 is typically 20 to 40% too narrow, by our tests, and can be under half the real one."]}, "run_times": {"this_property": ["r²SCAN single point, 2 runs (52 atoms): 8 s (18 k-points) and 23 s (64 k-points) on 16 vCPUs (AMD EPYC).", "r²SCAN single point with band energies, 2 runs (52 atoms, 36 k-points): 20 s (bands at 23 k-points) and 36 s (bands at 62 k-points) on 16 vCPUs (AMD EPYC).", "r²SCAN+SOC single point with band energies (52 atoms, 20 k-points, with a search for the band edges over many further k-points): 34 s on 16 vCPUs (AMD EPYC).", "Together these used 32 vCPU-minutes."]}}